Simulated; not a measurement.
{"formula": "ScZrInGa", "space_group": "P4mm", "property": "orbital make-up of the electronic states", "method": {"name": "r²SCAN, with Löwdin's projections of the states", "program": "our DFT code", "known_error": "In our tests on 61 crystals, our DFT code and VASP agreed within 0.05 eV on a centre and 1 point on a share nine times in ten, but another choice of orbitals often changes a share by 10 to 60% of itself, and typically moves a centre by 0.1 eV, or by 0.3 for an early metal's d and 0.7 for a metal's p."}, "notes": ["Our DFT code projects the states on free atoms' orbitals, made orthogonal by Löwdin's method, and our own script averages over energy, so counts and shares are approximate.", "A shell's centre is the mean energy of the middle 80% of its filled states, over all its element's atoms, and its marks are the means around their 10% and 90% points. Its count includes its share of the bonds, so a formally empty shell has one too.", "Energies are from the Fermi level, and states are counted down to −17 eV. A shell may have gaps between its marks, so its centre is a mean and needn't be a level. Weight in a distant band can pull a mark far out, and the centre too.", "Densities of states are of both spins, and are converged to about 5%, except beside narrow peaks and in dips. Those at the Fermi level are averaged over about 0.1 eV, so beside a steep edge they take in its tail.", "The rest of the states lies in shells that aren't named, such as most elements' outer s, or in no orbital, as between the atoms. Most metals' empty p shells aren't projected on, so their neighbours' counts and shares take in part of that weight.", "The d shell of Sc is wide enough to take in part of the neighbours' states, so its weight in the filled states and at the Fermi level can be too high.", "These states are calculated without spin–orbit coupling, which would split In 5p.", "The remaining notes are on the crystal's structure and ground state.", "r²SCAN can give a metal moments that are too large, or that the real one lacks, and can choose the wrong order."], "caution": "The crystal's structure or ground state is in some doubt; see the notes after the results.", "values": {"filled_shells": {"Sc 3d": {"electrons_per_atom": 1.9, "centre_eV": -1.52, "lower_mark_eV": -4.9, "upper_mark_eV": -0.2}, "Zr 4d": {"electrons_per_atom": 3.1, "centre_eV": -1.7, "lower_mark_eV": -5.1, "upper_mark_eV": -0.3}, "In 5s": {"electrons_per_atom": 1.1, "centre_eV": -6.04, "lower_mark_eV": -8.3, "upper_mark_eV": -2.7}, "In 5p": {"electrons_per_atom": 2.3, "centre_eV": -2.74, "lower_mark_eV": -6.6, "upper_mark_eV": -0.8}, "Ga 4s": {"electrons_per_atom": 1.1, "centre_eV": -6.62, "lower_mark_eV": -8.5, "upper_mark_eV": -3.5}, "Ga 4p": {"electrons_per_atom": 2.3, "centre_eV": -2.58, "lower_mark_eV": -6.3, "upper_mark_eV": -0.9}}, "states_at_the_fermi_level_per_eV_per_atom": 0.7, "mean_states_per_eV_per_atom_in_ranges_from_the_fermi_level": {"−1.5 to 0 eV": 0.68, "−0.3 to 0 eV": 0.7, "0 to 0.3 eV": 0.6, "0 to 1.5 eV": 0.56}, "shares_at_the_fermi_level_percent": {"Zr 4d": 39, "Sc 3d": 38, "In 5p": 9, "Ga 4p": 8, "Ga 4s": 1, "In 5s": 1, "the rest": 5}, "states_at_the_fermi_level_per_eV_per_atom_of_its_element": {"Sc 3d": 1.06, "Zr 4d": 1.07, "In 5s": 0.029, "In 5p": 0.24, "Ga 4s": 0.034, "Ga 4p": 0.21}}, "structure": {"cell": {"a": 3.087, "c": 8.524}, "sites": [["Sc", "1a", 0, 0, 0], ["Zr", "1a", 0, 0, 0.4568], ["In", "1b", 0.5, 0.5, 0.7285], ["Ga", "1b", 0.5, 0.5, 0.2263]], "relaxed_in": "r²SCAN", "starting_structure": "a calculated one from the Alexandria database"}, "ground_state": {"method": "r²SCAN", "program": "our DFT code", "energy_above_hull_meV_per_atom": 93, "magnetic_order": "ferromagnetic", "kind_of_order_is_decided_in_this_method": false}, "notes_on_the_results": {"notes": ["Within 1.5 eV of the Fermi level the density of states, per eV and atom and averaged over about 0.1 eV, is highest (0.85) at −1.30 eV. It stays above half of that from −2.93 to +0.38 eV, which reaches beyond those 1.5 eV. Within 1.5 eV of the Fermi level it is lowest (0.35) at +0.60 eV.", "The remaining notes are on the crystal's structure and ground state.", "The magnetic order is undecided, since the lowest states are too close to rank with confidence."]}, "run_times": {"this_property": ["Our DFT code, r²SCAN single point with density of states (4 atoms, 576 k-points, 3,528-point k-mesh for the density of states, spin-polarised): 85 s on 4 vCPUs (AMD EPYC)."]}}